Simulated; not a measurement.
{"formula": "Bi2GeS4", "space_group": "R-3m", "property": "pair of antisites", "of": {"defect": "Bi and Ge on each other's sites", "charge": 0}, "method": {"name": "r²SCAN+rVV10 supercell, relaxed in a fixed cell", "program": "dft", "known_error": "It wasn't checked against measurement; in our tests larger cells changed it by up to 0.52 eV, and may change it by more where the two atoms aren't neighbours or leave their sites."}, "notes": ["Two nearby atoms of unlike elements, from among Bi and Ge, were exchanged in a supercell of 63 atoms that repeats every 11.9 Å, and all atoms were relaxed in the fixed cell.", "Only the neutral defect was calculated, though in a crystal with a gap a charged one may cost less.", "The values leave out spin–orbit coupling.", "The remaining notes are on the crystal's structure and ground state.", "The ground state's two gaps alone don't show whether spin–orbit coupling has inverted the bands.", "Without spin–orbit coupling, the gap in r²SCAN+rVV10 of a compound of Pb, Bi or Po can be far wider than the real one, as it is in PbTe and Bi₂Te₃.", "With spin–orbit coupling a gap in r²SCAN+rVV10 is usually too narrow, unless the bands are inverted, so it needn't be nearer the real one than the gap without."], "caution": "The crystal's structure or ground state is in some doubt; see the notes after the results.", "structure": {"cell": {"a": 3.959, "c": 37.547}, "sites": [["Bi", "6c", 0, 0, 0.4238], ["Ge", "3a", 0, 0, 0], ["S", "6c", 0, 0, 0.1294], ["S", "6c", 0, 0, 0.2936]], "relaxed_in": "r²SCAN+rVV10", "starting_structure": "a calculated one, made by putting other elements into a structure from the Materials Project or the Crystallography Open Database and relaxing it with the learned potential PET-OMat"}, "values": {"energy_to_exchange_two_nearby_atoms_eV": -0.04}, "ground_state": {"method": "r²SCAN+rVV10", "program": "dft", "energy_above_hull_meV_per_atom": 68, "magnetic_order": "none"}, "notes_on_the_results": {"notes": ["The pair is Bi–Ge (4.10 Å), whose exchange takes −0.04 eV. Since that is below zero, the crystal is lower with some atoms exchanged than in this order.", "The mean distance to the atoms that were nearest to each site goes from 2.84 to 2.83 Å with Ge on Bi's site (6 S, which end at 2.47 to 3.18 Å) and from 2.73 to 2.81 Å with Bi on Ge's site (6 S). Those atoms are each site's nearest before the swap, and needn't be so afterwards.", "The crystal's gap in r²SCAN+rVV10 is 0.93 eV, and the swap leaves no level deep in it, and no free electrons or holes.", "The swap is set against the supercell relaxed without it, which lies 0.05 eV under the undistorted crystal. A learned potential (PET-OMat) gave DFT its first guess, and found no other low minimum by pushing the atoms around this pair, leaving aside any in which it goes back.", "The remaining notes are on the crystal's structure and ground state.", "Another structure of this formula, one built by analogy with a form of PbBi₂S₄, in space group Pnma, lies 9 meV per atom below the crystal."]}, "run_times": {"this_property": ["The learned potential PET-OMat, relaxations of a supercell with an antisite pair (63 atoms, 1 defect position): 32 s on 16 vCPUs (AMD EPYC).", "r²SCAN+rVV10 relaxation in a fixed cell, 2 runs (63 atoms, 6 k-points): 43 s (8 steps) and 75 s (12 steps) on 16 vCPUs (AMD EPYC).", "r²SCAN+rVV10 single point, 3 runs (63 atoms): from 32 s to 73 s (both of those: 6 k-points, spin-polarised) on 16 vCPUs, summing to 2.6 min.", "r²SCAN+rVV10 single point, 2 runs (7 atoms): 6 s (54 k-points) and 18 s (135 k-points) on 4 vCPUs (Intel Xeon).", "r²SCAN+rVV10 single point (63 atoms, 15 k-points): 4 s on one H100 GPU.", "Together these used 83 vCPU-minutes and 4 s of an H100.", "Its runs, timed or not, include those on the perfect crystal."]}}